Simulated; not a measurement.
{"formula": "Ba5SrO6", "space_group": "C2/m", "property": "a calculation that gave no result", "of": {"calculation": "a search for hops corrected by DFT", "settings": {"ion": "Ba", "by": "interstitial", "directions": 3}}, "method": {"name": "a search for hops corrected by DFT, for the crystal as relaxed in r²SCAN", "program": "UPET 0.3.1, and the DFT code"}, "notes": ["The remaining notes are on the crystal's structure and ground state.", "The gap in r²SCAN is typically 20 to 30% too narrow, by our tests."], "structure": {"cell": {"a": 6.717, "b": 11.636, "c": 6.706, "beta": 109.49}, "sites": [["Ba", "2a", 0, 0, 0], ["Ba", "4g", 0, 0.3355, 0], ["Ba", "4h", 0, 0.1672, 0.5], ["Sr", "2d", 0, 0.5, 0.5], ["O", "4i", 0.2611, 0, 0.7452], ["O", "8j", 0.2415, 0.3398, 0.7439]], "relaxed_in": "r²SCAN", "starting_structure": "a calculated one from the Alexandria database"}, "ground_state": {"method": "r²SCAN", "program": "dft", "energy_above_hull_meV_per_atom": 13, "magnetic_order": "none"}, "notes_on_the_results": {"notes": ["No barrier is given for interstitial Ba in all three directions, since one candidate hop's saddle wasn't reached or wasn't sought, and the learned potential's rough energy halfway along it, 1.71 eV in this supercell, leaves open that this hop gives a lower path, once 0.47 eV is allowed for that energy's error. The search ran in the learned potential PET-MAD, in a supercell of 60 atoms that repeats every 11.0 Å, with the crystal's lattice held. The interstitial is made by adding Ba²⁺, against a uniform background charge. As the potential relaxes it in this supercell, without DFT, the interstitial can rest in several forms. The lowest turned up only along one of the paths, and is at (0.40, 0.00, 0.47), with 3 O at 2.51 Å and 1 Sr at 2.99 Å (1 atom of Sr has moved 2.3 Å). Form A, which is 0.50 eV higher, is at (0.13, 0.00, 0.37), with 4 O at 2.42 to 2.46 Å, 1 Sr at 2.97 Å and 3 Ba at 3.04 Å. Form B, which is 0.52 eV higher, is at (0.14, 0.33, 0.37), with 4 O at 2.44 Å, 1 Sr at 2.96 Å and 3 Ba at 3.04 Å. Form C, which is 0.68 eV higher, is at (0.13, 0.50, 0.86), with 4 O at 2.41 to 2.47 Å, 1 Sr at 2.96 Å and 3 Ba at 3.04 Å. Form D, which is 0.79 eV higher, is at (0.14, 0.16, 0.86), with 4 O at 2.43 to 2.49 Å and 4 Ba at 3.02 to 3.05 Å. In r²SCAN, the form that turned up along a path is the lowest, and form A is 0.53 eV higher, form B is 0.54 eV higher and form D is 0.84 eV higher. Energies are counted from the interstitial's lowest form, and the potential's values, in the same supercell, are in brackets. Those values, all of the potential's other figures below and the lengths of the hops come from structures that the potential relaxed and DFT didn't. The interstitial's hops calculated in r²SCAN are one from form B to form B, in which 2 atoms move together, by 2.29 and 2.29 Å, with its saddle at 0.56 eV (0.60); one from form A to form A, in which 2 atoms move together, by 2.32 and 2.32 Å, at 0.58 eV (0.66); one from form B to form B, in which 2 atoms move together, by 2.32 and 2.32 Å, at 0.63 eV (0.69); one from form C to form C, in which 2 atoms move together, by 2.34 and 2.34 Å, at 0.81 eV (0.81); one from form D to form D, in which 2 atoms move together, by 2.26 and 2.26 Å, at 0.87 eV (0.88); one from form D to form D, in which 2 atoms move together, by 2.31 and 2.31 Å, at 0.92 eV (0.89); one from form A to form B, of 2.74 Å, at 1.04 eV (1.13); one from form B to form C, of 2.75 Å, at 1.06 eV (1.19); one from form B to form D, in which 2 atoms move, but not in step, by 2.44 and 2.26 Å, at 1.24 eV (1.39); one from form A to form D, of 2.69 Å, at 1.24 eV (1.39); one from form B to form D, of 2.77 Å, at 1.24 eV (1.38); one from form A to form D, in which 2 atoms move together, by 2.45 and 2.32 Å, at 1.25 eV (1.38); one from form D to form D, in which 2 atoms move, but not in step, by 2.52 and 2.31 Å, at 1.30 eV (1.46); one from form A to form D, in which 2 atoms move together, by 2.41 and 2.26 Å, at 1.30 eV (1.46); one from form A to form B, in which 2 atoms move together, by 2.41 and 2.29 Å, at 1.32 eV (1.40); one from form B to form B, in which 2 atoms move together, by 2.44 and 2.29 Å, at 1.33 eV (1.42); one from form B to form C, in which 2 atoms move together, by 2.42 and 2.32 Å, at 1.34 eV (1.48); one from form B to form B, of 2.72 Å, at 1.44 eV (1.51). For the lowest interstitial, DFT's energy is that of a structure which the potential relaxed and DFT didn't. The potential's own energies, on structures that it relaxed and DFT didn't, give 1.38 eV in this supercell. Taken as they stand, DFT's give a path in all three directions at 1.24 eV. That figure is at best an upper limit, and doesn't count as a value. In the supercell the potential has 0.69 eV for the saddle that limits its own easiest path, and on the same structures, with no atom moved, a second potential, PET-OMat, has 0.81 eV."]}, "run_times": {"this_calculation": ["The learned potential PET-MAD, relaxations and nudged elastic bands for an interstitial's hops, then single points of the smaller cell in PET-OMat (61 atoms, at least 30 paths, minima and saddles relaxed again with 301 atoms): 79 min on 16 vCPUs (AMD EPYC).", "The learned potential PET-MAD, finite-difference Hessian to precondition DFT's steps, 22 runs (61 atoms): 35 to 52 s each on 4 vCPUs, summing to 15 min.", "r²SCAN single point, 43 runs (61 atoms, 1 k-point, charged cell): 12 to 58 s each on 4 vCPUs, summing to 25 min.", "Together these used 24 vCPU-hours."]}}